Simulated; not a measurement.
{"formula": "Pu3Co", "space_group": "Cmcm", "property": "surface energy and work function", "of": {"face": "(0 2 1)", "termination": "Pu, with PuCo at 0.93 Å beneath it as cut"}, "method": {"name": "r²SCAN on a slab", "program": "dft", "known_error": "In our r²SCAN tests on four faces of Fe and Ni, work functions were 0.25 to 1.0 eV too low, and Fe's mean surface energy matched measurement; other magnets' are untested."}, "notes": ["The slab was started in the crystal's magnetic order, and no other was tried at the face.", "Its f electrons can settle in other orbitals than the crystal's, which isn't checked directly. In our tests that moved a metal's surface energy by about 0.1 J/m², and made an oxide's far too high.", "The surface stress is rough: in our test on one face of a metal, it went from 0.8 to 1.9 N/m with the mesh and the thickness.", "The moments are sizes, for each element's outermost atoms, however deep those lie. Each is within a sphere whose radius is about 0.4 of its atom's shortest bond, so a change in that bond at the face changes the value by that alone.", "The cut breaks 18.4 Pu–Pu (3.37 to 3.42 Å) and 15.7 Pu–Co (2.85 to 3.25 Å) bonds per nm², for the two new faces together.", "The slab is bare and stoichiometric. A learned potential (PET-OMat) chose its cut and starting positions, from which r²SCAN relaxed it. A reconstruction may have been missed, and no other thickness was tried.", "The values leave out spin–orbit coupling.", "The remaining notes are on the crystal's structure and ground state.", "A partly filled 5f shell has several states in r²SCAN, and a calculation can end in one that is up to 0.1 eV per atom above the lowest, with another gap and another ranking of the magnetic orders. In our tests, r²SCAN's volumes for metals with moments on plutonium ran from 6% too small to 10% too large.", "The ground state's moments on plutonium are the spins alone, without the orbital moments that spin–orbit coupling brings. The real moments on plutonium, and their order, may be quite different, and in many such metals they vanish.", "DFT can miss strong correlation in the 5f bands of plutonium, so the real states at the Fermi level may be quite different.", "r²SCAN can give a metal moments that are too large, or that the real one lacks, and can choose the wrong order."], "caution": "The crystal's structure or ground state is in some doubt; see the notes after the results.", "values": {"surface_energy_J_per_m2": 1.17, "work_function_eV": 2.94, "tensile_surface_stress_averaged_over_directions_N_per_m": 1.1, "outer_atoms_move_out_from_slab_middle_A": {"Pu": -0.21}, "moment_within_spheres_of_topmost_atoms_μB": {"Pu": 5.51, "Co": 1.01}, "their_moment_within_spheres_in_the_crystal_μB": {"Pu": 4.96, "Co": 1.2}}, "structure": {"cell": {"a": 3.496, "b": 11.691, "c": 9.204}, "sites": [["Pu", "4c", 0, 0.0761, 0.25], ["Pu", "8f", 0, 0.3636, 0.0603], ["Co", "4c", 0, 0.7684, 0.25]], "relaxed_in": "r²SCAN", "starting_structure": "a measured one from the Crystallography Open Database", "slab": {"atoms": 48, "thickness_A": 14.8, "surface_cell": {"a": 3.5, "b": 21.81, "gamma": 90.0}}}, "ground_state": {"method": "r²SCAN", "program": "dft", "energy_above_hull_meV_per_atom": 0, "magnetic_order": "antiferromagnetic"}, "notes_on_the_results": {"notes": ["Another cut of this face gives 1.11 J/m².", "The remaining notes are on the crystal's structure and ground state.", "Its volume ends 7% larger and its cell's b ends 7% longer than in the measured structure from which it began, which is beyond the usual error."]}, "run_times": {"this_property": ["The learned potential PET-OMat, first guess at the structure, which DFT may not use (16 atoms): 11 s on 4 vCPUs (AMD EPYC).", "The learned potential PET-OMat, screening and relaxations of candidate slabs, 3 runs (at most 96 atoms): from 53 s (1 face) to 4.7 min (13 faces) on 16 vCPUs, summing to 7.2 min.", "r²SCAN relaxation in a fixed cell (16 atoms, 44 k-points, spin-polarised, cell with vacuum, 6 steps): 98 min on 4 vCPUs (Intel Xeon Platinum 8375C).", "r²SCAN relaxation in a fixed cell (48 atoms, 22 k-points, spin-polarised, cell with vacuum, 6 steps): 1.8 h on 32 vCPUs (Intel Xeon).", "r²SCAN relaxation in a fixed cell (48 atoms, 22 k-points, spin-polarised, cell with vacuum, 12 steps): 5.2 h on 16 vCPUs (AMD EPYC).", "r²SCAN single point (16 atoms, 96 k-points, spin-polarised, cell with vacuum): 49 s on one H100 GPU.", "r²SCAN single point, 2 runs (16 atoms, spin-polarised): 8.2 min (576 k-points) and 12 min (672 k-points) on 16 vCPUs (AMD EPYC).", "r²SCAN single point, 2 runs (48 atoms, 48 k-points, spin-polarised, cell with vacuum): 32 to 71 min each on 32 vCPUs (AMD EPYC).", "r²SCAN relaxation in a fixed cell, with its SCF unconverged, 2 runs (32 atoms, 44 k-points, spin-polarised, cell with vacuum): 23 to 37 min each on 16 vCPUs (AMD EPYC).", "r²SCAN relaxation in a fixed cell, with its SCF unconverged (48 atoms, 22 k-points, spin-polarised, cell with vacuum): 26 min on 32 vCPUs (AMD EPYC).", "r²SCAN relaxation in a fixed cell, out of memory, 2 runs (spin-polarised, cell with vacuum): 4 s (32 atoms, 44 k-points) and 4 s (48 atoms, 22 k-points) on 32 vCPUs (AMD EPYC).", "r²SCAN single point, with its SCF unconverged (48 atoms, 48 k-points, spin-polarised, cell with vacuum): 45 min on 32 vCPUs (AMD EPYC).", "r²SCAN single point, out of memory (48 atoms, 48 k-points, spin-polarised, cell with vacuum): 4 s on 32 vCPUs (AMD EPYC).", "Together these used 265 vCPU-hours and 49 s of an H100.", "These runs were for 4 cuts of its faces together."]}}